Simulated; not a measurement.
{"formula": "K3U2NpO9", "space_group": "P-3m1", "property": "refractive index and optical absorption", "method": {"name": "r²SCAN by independent particles, moved to HSE06's gap, without excitons, local fields, phonons or spin–orbit coupling", "program": "dft", "known_error": "We have no test on magnets, and in our tests on 54 other crystals with direct gaps over 1.2 eV, it missed the refractive index measured below the gap by 3% on average."}, "notes": ["Spin–orbit coupling, which is left out, splits a partly filled f shell, and may change the gap and this spectrum markedly.", "The onsets share the error of HSE06's gap. We have no test on such magnets, and in our tests on four magnetic dioxides of actinides HSE06 missed the measured gap by 0.3 eV on average.", "The remaining notes are on the crystal's structure and ground state.", "A partly filled 5f shell has several states in r²SCAN, and a calculation can end in one that is up to 0.1 eV per atom above the lowest, with another gap and another ranking of the magnetic orders.", "The ground state's moments on uranium and neptunium are the spins alone, without the orbital moments that spin–orbit coupling brings. The real moments on uranium and neptunium, and their order, may be quite different, or they may vanish.", "r²SCAN puts the filled 5f levels of uranium and neptunium too high and the empty ones too low, so the real gap may be much wider than r²SCAN's, as it was by 1.5 to 2 eV in our tests of three dioxides.", "With spin–orbit coupling a gap in r²SCAN is usually too narrow, so it needn't be nearer the real one than the gap without.", "r²SCAN can choose the wrong magnetic order, or give one to a crystal that really has none."], "caution": "Some of these results are doubtful; see the notes after them.", "values": {"refractive_index_at_long_wavelengths": 1.98, "electronic_permittivity": 3.91, "refractive_index_at_589_nm": 2.02, "birefringence_at_long_wavelengths": 0.013, "birefringence_at_589_nm": 0.014, "abbe_number": 31, "onset_of_direct_absorption_at_1_per_μm_eV": 4.05, "onset_above_band_gap_eV": 0.95, "onset_of_direct_absorption_at_10_per_μm_eV": 5.36, "direct_absorption_at_589_nm_per_μm": 0, "efficiency_of_an_ideal_solar_cell_0.5_μm_thick_by_direct_absorption_percent": 0.2}, "structure": {"cell": {"a": 6.074, "c": 7.452}, "sites": [["K", "1a", 0, 0, 0], ["K", "2d", "1/3", "2/3", 0.3335], ["U", "2d", "1/3", "2/3", 0.8329], ["Np", "1b", 0, 0, 0.5], ["O", "3e", 0.5, 0, 0], ["O", "6i", 0.1661, 0.8339, 0.6666]], "relaxed_in": "r²SCAN", "starting_structure": "a calculated one from the Alexandria database"}, "ground_state": {"method": "r²SCAN", "program": "dft", "energy_above_hull_meV_per_atom": 13, "magnetic_order": "antiferromagnetic"}, "notes_on_the_results": {"notes": ["Every transition is moved up by 2.22 eV, which makes the least direct gap 3.10 eV, as in HSE06. That is also its band gap.", "The transition across r²SCAN's least direct gap is forbidden or nearly so: its Kane energy 2|p|²/m is under 0.01 eV. The first transition at that point whose mean Kane energy is 1 eV or more lies 2.59 eV higher.", "Direct absorption that is under 1 per μm, but can still matter in a thick piece, begins at the least direct gap of 3.10 eV.", "Some polarisation reaches 1 per μm at 3.92 eV, and each has done so by 4.09 eV. But they don't all reach it at once until 4.35 eV. By axis, it is first reached at 4.05 eV across c and 4.04 eV along c.", "Up to 10 eV, the mean ε₂, smoothed by 0.1 eV, has peaks of 0.51 at 4.5 eV and 7.0 at 8.0 eV.", "Sunlight (AM1.5G) offers 1.4 mA/cm² above the band gap of 3.10 eV, of which a film 500 nm thick on a mirror, with no reflection at its front, absorbs 0.1. With only the radiative loss of a perfect absorber with that gap, a film's efficiency would be 0.2%. That is as uncertain as the absorption near the edge.", "The shift exceeds the gap that it corrects, so the strength of the absorption near the edge is uncertain. Where that absorption is strong, the index is uncertain too, even at long wavelengths. In a magnet one shift for all transitions is crude, and those within an ion's own shell, which colour many such crystals, are missing. Its magnetic order, with its orbitals, has less symmetry than the given structure, and so adds to any difference between polarisations. Domains, or warmth, would average that part out. With uranium and Np, spin–orbit coupling could lower the edge by anything from almost nothing to about 1.2 eV, and no value from this spectrum is corrected for that. If p, d or f levels of uranium and Np form a band edge, spin–orbit coupling mixes them, which can brighten a weak or forbidden transition, though not one that parity forbids, and can shrink the spread between polarisations. r²SCAN misplaces the f levels of uranium and Np, so the transitions from or to them are unreliable.", "The order of its spins splits polarisations that the given structure makes alike, so the spread of the onsets is unsure, and the birefringence may owe something to that order.", "The remaining notes are on the crystal's structure and ground state.", "In its magnetic order, a distortion strains the crystal by up to 0.3% and shifts atoms by up to 0.09 Å, which is averaged out in the structure that is given."]}, "run_times": {"this_property": ["HSE06 single point with band energies, with its SCF unconverged, 2 runs (30 atoms, 18 k-points, bands at 6 k-points, spin-polarised): 1.8 to 7.8 min each on 16 vCPUs.", "HSE06 single point with band energies, 2 runs (30 atoms, 18 k-points, bands at 6 k-points, spin-polarised): 27 to 49 min each on 16 vCPUs (Intel Xeon).", "PBEsol+U single point, 2 runs (30 atoms, 8 k-points, spin-polarised): 77 to 79 s each on 4 vCPUs (Intel Xeon).", "PBEsol+U search for the lowest filling of the orbitals (30 atoms, 8 k-points, spin-polarised, light settings): 12 min on 4 vCPUs (Intel Xeon).", "r²SCAN single point with independent-particle optics, with its SCF unconverged (30 atoms, 256 k-points, 170 empty bands, spin-polarised): 22 min on 16 vCPUs (AMD EPYC).", "r²SCAN single point with independent-particle optics, 2 runs (30 atoms, 256 k-points, spin-polarised): 9.6 min (1 k-point for the optics, 112 empty bands) and 2.4 h (170 empty bands, k·p interpolation between the k-points) on 16 vCPUs (Intel Xeon).", "Together these used 71 vCPU-hours."]}}